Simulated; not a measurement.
{"formula": "RbHfSe2F", "space_group": "P2_1/m", "property": "spin–orbit splittings at the band edges", "method": {"name": "r²SCAN with spin–orbit coupling", "program": "dft", "known_error": "In our tests on 11 semiconductors with no atom heavier than tellurium, r²SCAN's split-off energies were typically 5% under the measured ones (in Carrier and Wei, arXiv:cond-mat/0403409), while its gaps are usually too narrow, and its spin splittings have had only one test against measurement (Sakano et al., arXiv:1205.3005)."}, "notes": ["The bands, and so the gap, were made self-consistent with spin–orbit coupling, with no atom moved.", "The crystal has an inversion, which with time reversal keeps every level twofold, so no band's spins are split.", "The remaining notes are on the crystal's structure and ground state.", "The gap in r²SCAN+rVV10 is typically 20 to 30% too narrow, by our tests."], "values": {"r²SCAN_gap_without_the_coupling_eV": 1.72, "r²SCAN_gap_with_the_coupling_eV": 1.64, "valence_top_at": "Γ", "conduction_bottom_at": "Γ", "valence_spin_splitting_meV": 0, "valence_spin_splitting_coefficient_α_eV_Å": 0, "conduction_spin_splitting_meV": 0, "conduction_spin_splitting_coefficient_α_eV_Å": 0}, "structure": {"cell": {"a": 7.849, "b": 3.86, "c": 9.106, "beta": 108.24}, "sites": [["Rb", "2e", 0.1877, 0.25, 0.3012], ["Hf", "2e", 0.3304, 0.25, 0.8232], ["Se", "2e", 0.6494, 0.25, 0.3655], ["Se", "2e", 0.6909, 0.25, 0.9706], ["F", "2e", 0.066, 0.25, 0.7553]], "relaxed_in": "r²SCAN+rVV10", "starting_structure": "a guess, made by putting other elements into a known structure and scaling its cell"}, "ground_state": {"method": "r²SCAN+rVV10", "program": "dft", "energy_above_hull_meV_per_atom": 0, "magnetic_order": "none"}, "notes_on_the_results": {"notes": ["Without the coupling, neither edge is a threefold level that lies clear of the other bands, so no split-off energy is given."]}, "run_times": {"this_property": ["r²SCAN single point, 2 runs (10 atoms): 8 s (36 k-points) and 13 s (144 k-points) on 4 vCPUs (AMD EPYC).", "r²SCAN single point with band energies (10 atoms, 36 k-points, bands at 83 k-points): 13 s on 16 vCPUs (Intel Xeon).", "r²SCAN single point with band energies (10 atoms, 36 k-points, bands at 5 k-points): 7 s on 4 vCPUs (AMD EPYC).", "r²SCAN+SOC single point with band energies (10 atoms, 36 k-points, with a search for the band edges over many further k-points): 19 s on 16 vCPUs (Intel Xeon).", "Together these used 10 vCPU-minutes."]}}